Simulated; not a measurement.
{"formula": "MgZnCoF6", "space_group": "P-31c", "property": "electronic permittivity and Born charges", "method": {"name": "HSE06 perturbation theory, with the ions held, on the structure from r²SCAN+U (U = 2.3 eV on Co), in its magnetic order", "program": "dft", "known_error": "In our tests of HSE06 on 15 magnetic insulators, beside four in which it gave no value or didn't finish, the electronic permittivity was typically 6% from the measured one, and no crystal's mean error was much over 10%, except in two compounds of Eu, whose values were 20 and 51% too high."}, "notes": ["The indices and the reflectance, at normal incidence, hold well below the gap and above the vibrations, and the polarisability is by Clausius and Mossotti's relation. A single permittivity is a mean over directions, and the single index and the reflectance follow from the mean electronic permittivity. The principal indices are listed lowest first, and the birefringence is their spread.", "Tensors have x along a and y in the plane of a and b, and a Born tensor is that of the atom at its site's listed position, with a row for each direction of the field.", "The structure's stability wasn't tested in HSE06.", "The remaining notes are on the crystal's structure and ground state.", "In our tests on five chlorides and bromides, the gap in r²SCAN with a U was up to 1.5 eV too narrow. We have tested no fluoride, whose gap may be several eV too narrow.", "r²SCAN+U can choose the wrong magnetic order, or give one to a crystal that really has none."], "caution": "The crystal's structure or ground state is in some doubt; see the notes after the results.", "values": {"electronic_permittivity": 2.22, "refractive_index": 1.49, "principal_refractive_indices": [1.458, 1.503, 1.503], "birefringence": 0.045, "reflectance_below_the_gap": 0.039, "electronic_polarisability_Å3_per_formula_unit": 6.9, "electronic_permittivity_tensor": [[2.26, 0, 0], [0, 2.26, 0], [0, 0, 2.13]], "born_charges_e": [{"site": "Mg", "mean": 2.2, "tensor": [[2.15, -0.02, 0], [0.02, 2.15, 0], [0, 0, 2.29]]}, {"site": "Zn", "mean": 2.2, "tensor": [[2.35, 0, 0], [0, 2.35, 0], [0, 0, 1.92]]}, {"site": "Co", "mean": 2.12, "tensor": [[2.23, 0, 0], [0, 2.23, 0], [0, 0, 1.9]]}, {"site": "F", "mean": -1.09, "tensor": [[-1.14, -0.09, 0.13], [-0.1, -1.11, -0.25], [0.15, -0.29, -1.02]]}]}, "structure": {"cell": {"a": 5.124, "c": 8.819}, "sites": [["Mg", "2b", 0, 0, 0], ["Zn", "2c", "1/3", "2/3", 0.25], ["Co", "2d", "2/3", "1/3", 0.25], ["F", "12i", -0.0023, 0.3256, 0.6274]], "relaxed_in": "r²SCAN+U (U = 2.3 eV on Co)", "starting_structure": "a calculated one from the Alexandria database"}, "ground_state": {"method": "r²SCAN+U", "program": "dft", "energy_above_hull_meV_per_atom": 34, "magnetic_order": "ferromagnetic", "kind_of_order_is_decided_in_this_method": false}, "notes_on_the_results": {"notes": ["The remaining notes are on the crystal's structure and ground state.", "The magnetic order is undecided, since the lowest states are too close to rank with confidence."]}, "run_times": {"this_property": ["HSE06 single point (18 atoms, 18 k-points, spin-polarised): 53 s on 16 vCPUs (AMD EPYC).", "HSE06 DFPT permittivity and Born charges with their ground state (18 atoms, 18 k-points, further k-points of its own for the field's response, spin-polarised): 2.9 min on 16 vCPUs (Intel Xeon).", "Together these used 60 vCPU-minutes."]}}